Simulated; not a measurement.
{"step": "SiH2N(C(CH3)(NCH3))(CH3)* → Me-amd* + SiH2*", "abbreviations": {"Me-amd": "N,N'-dimethylacetamidinate, C4H9N2"}, "face": "Ir(111)", "about": "Part of a network of reactions for the thermal atomic layer deposition of Ir on itself. The slab was cut from the crystal at rev-vdW-DF2's lattice (a = 3.859 Å), and is 11.1 Å thick, with its lowest 67% of atoms held. In rev-vdW-DF2's tests of this slab with Cl, CO and an adatom, a finer k-mesh than the energies' moved an energy of adsorption by up to 0.02 eV (1.0%), a wider cell (where the site was the same) by 0.05 eV (2.3%), and more held layers by 0.06 eV (2.9%), where the percentages are of those energies' mean size.", "method": "Plane-wave PAW DFT in our DFT code. rev-vdW-DF2 made the structures and vibrations, from starts that learned potentials proposed, and r²SCAN+rVV10, optB88-vdW and RPBE are single points on those structures. optB88-vdW is close kin to rev-vdW-DF2, so their agreement shows little, and RPBE has no dispersion, so it binds large fragments too weakly. A star marks what is adsorbed. Each fragment is alone in its cell on a clean face, where a film that grows is crowded and rough. Energies are electronic, with no zero-point energy unless they say so. The slab is Ir96, with its lowest 64 atoms held, in a cell of 1.03 nm² by 30 Å, with a dipole correction. Its k-mesh is 2×2 shifted for structures and 3×3 shifted for energies, which are extrapolated from a Gaussian smearing of 0.2 eV. Each energy had a search for lower electronic states. rev-vdW-DF2's also tested for a magnet, and the other methods have spin only where it found one. Wavenumbers are with the slab held still, so by the reduced mass the stretch of a bond to one of its atoms is too low, by up to about half where that atom is much the lighter. Reactants and products are each at their lowest found, and apart, from runs that aren't among those timed here. Atoms count as bonded within 1.22 times the sum of their covalent radii plus 0.1 Å, and hollows of different stacking aren't told apart.", "search": "The learned potential PET-MAD began 36 scans and 80 guesses with the bonds half made, and refined the lowest, which it also tried at 24 other places. Another learned potential climbed from 32 copies of the lowest tops. DFT tried 2 of the lowest paths, and a lower one may exist. Moves between sites and conformers are taken to be faster than the step. One calculator jumped between all these structures, which is the likely cause of any warning on its trajectory's energy.", "known_errors": ["Against 15 barriers of small molecules on Ru, Rh, Ir and NiAl, derived from measurements (three are those of functionals that match molecular beams, one of them RPBE), the mean absolute error was 0.41 eV (46% of the mean size) in rev-vdW-DF2, 0.50 (55%) in r²SCAN+rVV10, 0.35 (39%) in optB88-vdW and 0.16 (18%) in RPBE. On average rev-vdW-DF2 put the 7 from the gas 0.56 eV (77%) too low, the 5 splittings on the surface 0.29 eV (31%) too low and the 3 recombinations 0.28 eV (22%) too high. In rev-vdW-DF2, 29 differences between them of over 0.2 eV (0.87 on average) were 58% off, and 86% had the right sign. So rev-vdW-DF2 missed our pass mark (0.2 eV and 25%, with differences under 50% off and 85% right in sign). RPBE met it. Trends between faces are barely tested. No measured case had a halogen, a precursor or a large ligand, or was on Mo or a silicide.", "A random 162 steps were searched again on PET-MAD alone, about three times as hard and from another seed. In rev-vdW-DF2 its top was over 0.1 eV lower (about 14% of a typical barrier) in 24, and that much higher in 11. Only 10 of the lower ones were converged saddles that lead to the products, and those were at most 0.5 eV lower.", "As a test of the program alone, VASP made r²SCAN+rVV10 single points on the same structures for 1099 steps of smaller fragments without spin. Its barriers differed from our DFT code's by a mean 0.004 eV (0.6% of their mean size), and by at most 0.03."], "outcome": "The top is a saddle that was converged on DFT's forces, with a negative curvature along its mode. DFT relaxations from its two sides gave the structures before and after it. Those could stop at 0.05 eV/Å, so either may be a shelf and no true minimum.", "top_above_the_reactants_eV": {"r²SCAN+rVV10": 0.98, "optB88-vdW": 0.96, "RPBE": 0.85}, "reaction_energy_eV": {"rev-vdW-DF2": -0.18, "r²SCAN+rVV10": -0.21, "optB88-vdW": -0.23, "RPBE": -0.66, "range": "0.48 eV, 150% of their mean size (0.05 eV without RPBE)", "signs": "agree"}, "rates": {"about": "By transition-state theory, at kT/h over the highest in free energy of the top and the two sides, with no tunnelling, diffusion or count of equivalent paths. Where two fragments meet, a constant is per site, and is to be multiplied by both coverages. The adsorbate's atoms vibrate harmonically on a rigid slab, with imaginary modes and those under 50 cm⁻¹ raised to that, which understates the entropy of what is loosely bound.", "°C": [200, 300, 400], "forward": {"rev-vdW-DF2_zero_point_change_to_the_top_eV": -0.06, "rev-vdW-DF2_prefactor_over_the_top_at_300_°C_per_s": "1.7e+13", "log10_rate_constant_per_s": {"rev-vdW-DF2": [3.7, 5.4, 6.6], "r²SCAN+rVV10": [3.3, 5.1, 6.4], "optB88-vdW": [3.6, 5.3, 6.6], "RPBE": [4.7, 6.2, 7.3], "range": [1.4, 1.1, 0.9], "range_without_RPBE": [0.4, 0.3, 0.2]}}, "backward": {"rev-vdW-DF2_zero_point_change_to_the_top_eV": -0.03, "rev-vdW-DF2_prefactor_over_the_top_at_300_°C_per_s": "2.0e+11", "log10_rate_constant_per_s": {"rev-vdW-DF2": [-0.3, 1.7, 3.1], "r²SCAN+rVV10": [-1.0, 1.1, 2.6], "optB88-vdW": [-1.0, 1.2, 2.7], "RPBE": [-4.5, -1.8, 0.2], "range": [4.2, 3.5, 2.9], "range_without_RPBE": [0.7, 0.6, 0.5]}}}, "in_rev-vdW-DF2": {"apart": {"SiH2N(C(CH3)(NCH3))(CH3)*": "N to 2 Ir; C to 1 Ir; N to 1 Ir; Si to 2 Ir", "Me-amd*": "N to 1 Ir (×2)", "SiH2*": "Si to 2 Ir"}, "along_the_path": {"before": {"eV_against_the_top_on_the_structures_mesh": -0.46, "parting_N11–Si16_Å": 1.87, "bonded": "N to 2 Ir; C to 1 Ir; N to 1 Ir; Si to 1 Ir"}, "top": {"eV_against_the_top_on_the_structures_mesh": 0.0, "parting_N11–Si16_Å": 2.66, "bonded": "N to 2 Ir; C to 1 Ir; N to 1 Ir; Si to 3 Ir"}, "after": {"eV_against_the_top_on_the_structures_mesh": -0.9, "parting_N11–Si16_Å": 3.75, "bonded": "N to 2 Ir; N to 1 Ir; Si to 3 Ir"}}, "at_the_top": {"bonds_to_the_slab_Å": {"N5–Ir(s)": [2.09, 2.17], "C6–Ir(s)": [2.2], "N11–Ir(s)": [2.15], "Si16–Ir(s)": [2.39, 2.42, 2.82]}, "own_bonds_Å": {"C1–N5": 1.48, "N5–C6": 1.46, "C6–C7": 1.51, "C6–N11": 1.36, "N11–C12": 1.46, "Si16–H17": 1.51, "Si16–H18": 1.5}, "bader_charge_e": 0.38, "bader_charges_e": {"C1": 0.3, "N5": -0.91, "C6": 0.67, "C7": 0.02, "N11": -0.99, "C12": 0.32, "Si16": 1.99}, "work_function_eV": {"clean": 5.75, "with_it": 4.37}, "d_band_centre_of_the_bonded_atoms_when_clean_eV": -2.13, "largest_move_of_a_slab_atom_Å": 0.23, "wavenumbers_cm-1": "81i 98 125 152 167 182 194 221 237 260 272 299 324 345 347 369 414 459 512 530 597 640 742 891 945 994 1009 1046 1072 1078 1085 1115 1177 1330 1347 1375 1387 1398 1404 1414 1422 1424 1448 2037 2099 2900 2903 2921 2969 2970 2992 3000 3008 3040", "structure_Å": "C1 0.00 0.00 2.82; H2 1.00 0.02 3.28; H3 -0.76 -0.25 3.58; H4 -0.22 1.00 2.41; N5 -0.05 -0.99 1.73; C6 0.16 -2.36 2.16; C7 1.35 -2.60 3.06; H8 1.69 -3.64 2.99; H9 1.07 -2.41 4.11; H10 2.19 -1.95 2.79; N11 -0.95 -3.15 2.23; C12 -0.94 -4.34 3.08; H13 -1.05 -4.02 4.13; H14 -0.04 -4.96 2.97; H15 -1.82 -4.95 2.81; Si16 -3.30 -1.92 1.99; H17 -4.05 -2.85 2.91; H18 -2.62 -1.00 2.96; Ir(s) -1.49 -0.82 0.12; Ir(s) 1.19 -0.82 0.05; Ir(s) -0.20 -3.31 0.22; Ir(s) -2.94 -3.26 0.00; Ir(s) -4.30 -0.85 0.10"}}, "run_times": ["a search for a fragment's poses with the learned potential PET-MAD (114 atoms): 1,008 s on 16 vCPUs (AMD EPYC).", "a search for a step's saddles with the learned potential PET-MAD (114 atoms): 4,772 s on 16 vCPUs (AMD EPYC).", "rev-vdW-DF2 search for a saddle and its ends in our DFT code, with the learned potential PET-MAD choosing the steps (114 atoms): 2,120 s on 16 vCPUs (Intel Xeon).", "rev-vdW-DF2 relaxation of a slab in our DFT code (96 atoms): 58 s on 16 vCPUs (AMD EPYC).", "rev-vdW-DF2 single point on a slab in our DFT code, with a search for lower electronic states, 3 runs (96 to 114 atoms): 37 to 756 s each on 16 vCPUs (AMD EPYC).", "r²SCAN+rVV10 single point on a slab in our DFT code, with a search for lower electronic states, 2 runs (96 to 114 atoms): 276 to 303 s each on 16 vCPUs (AMD EPYC).", "optB88-vdW single point on a slab in our DFT code, with a search for lower electronic states, 2 runs (96 to 114 atoms): 70 to 129 s each on 16 vCPUs (AMD EPYC, Intel Xeon).", "RPBE single point on a slab in our DFT code, with a search for lower electronic states, 2 runs (96 to 114 atoms): 52 to 85 s each on 16 vCPUs (AMD EPYC, Intel Xeon).", "searches for saddles and their ends with a learned potential, and not DFT (114 atoms): 11 s on one shared H100.", "rev-vdW-DF2 force constants of an adsorbate by finite differences in our DFT code, 3 runs (114 atoms): 975 to 3,444 s each on 16 vCPUs (AMD EPYC, Intel Xeon)."]}